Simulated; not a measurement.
{"formula": "Na3Mn3VSe8", "space_group": "R-3m", "property": "magnetic ground state among collinear orders", "method": {"name": "r²SCAN", "program": "dft", "known_error": "On metals of V to Ni other than oxides and halides in our tests, it told rightly whether a magnet has a net moment or is an antiferromagnet in 82 of 96, made strong magnets' net moments 14% too large on average, and gave moments to 13 of 22 that have no magnetic order. Its competing phases and elements may have used any of our builds. Put on one zero, their energies agreed within 0.13 meV per atom in nine of ten, but about one magnetic run in fifty ended in another state."}, "notes": ["The moments are spins alone, and a site's is that within a sphere whose radius is about 0.4 of its atom's shortest bond.", "A label such as Se1 counts that element's sites, in the structure's order.", "The polarisation is averaged over about 0.1 eV.", "Without a U, r²SCAN can turn an insulating sulfide or selenide with moments into a metal, as r²SCAN did GaV₄S₈ in our tests, though most such metals had no gap in HSE06 either.", "r²SCAN can give a metal moments that are too large, or that the real one lacks, and can choose the wrong order."], "caution": "Some of these results are doubtful; see the notes after them.", "structure": {"cell": {"a": 7.452, "c": 20.842}, "sites": [["Na", "9d", 0.5, 0, 0.5], ["Mn", "9e", 0.5, 0, 0], ["V", "3a", 0, 0, 0], ["Se", "6c", 0, 0, 0.2638], ["Se", "18h", 0.1667, 0.8333, 0.0667]], "relaxed_in": "r²SCAN", "starting_structure": "a calculated one from the Alexandria database"}, "values": {"magnetic_order": "ferromagnetic", "kind_of_order_is_decided_in_this_method": true, "net_moment_μB_per_formula_unit": 13.0, "magnetisation_T": 0.45, "site_moments_μB": {"Mn": 3.83, "V": 1.75, "Se1": -0.09, "Se2": -0.12}, "spin_polarisation_at_fermi_level_percent": 100, "whole_band_gap_of_the_insulating_spin_eV": 1.34, "list_of_orders": [{"order": "parallel spins", "energy_meV_per_magnetic_atom": 0}, {"order": "spins opposed in none of the Mn–Mn pairs at 3.73 Å, none of the Mn–V pairs at 3.73 Å and half of the Mn–Mn pairs at 7.27 Å", "energy_meV_per_magnetic_atom": 5.3}, {"order": "spins opposed in none of the Mn–Mn pairs at 3.73 Å, none of the Mn–V pairs at 3.73 Å and all of the Mn–Mn pairs at 7.27 Å", "energy_meV_per_magnetic_atom": 9.1}, {"order": "Mn opposed to V (spins opposed in none of the Mn–Mn pairs at 3.73 Å, all of the Mn–V pairs at 3.73 Å and none of the Mn–Mn pairs at 7.27 Å)", "energy_meV_per_magnetic_atom": 100}]}, "ground_state": {"method": "r²SCAN", "program": "dft", "energy_above_hull_meV_per_atom": 12}, "notes_on_the_results": {"notes": ["By their coarse meshes of k-points, the list's energies can be several meV off.", "This is the lowest state found from ten collinear starts. The list's distances and energies, per Mn or V atom, are from rougher runs with fewer k-points, on the structure relaxed from parallel spins. With the full k-points, and relaxed only where that promised a gain, the best other state of short period (spins opposed in none of the Mn–Mn pairs at 3.73 Å, none of Mn–V at 3.73 Å and all of Mn–Mn at 7.27 Å) lies 9.7 meV per Mn or V atom higher. An order that turns over less often, as with two layers up and two down, or unevenly, as with one spin in four, lies closer to parallel spins, at +5.2 meV per Mn or V atom with the full k-points, but isn't counted as the best other state. The list leaves out further states, from +40 up.", "The V ions lie on a symmetry axis and, by a rough count from the net moment, may have their d level partly filled, and no run started from a Jahn–Teller distortion that alternates from ion to ion. So r²SCAN could have missed a gap that needs such a distortion, or an order of the orbitals or charges.", "It is a half-metal, with its gap in the minority spin."]}}